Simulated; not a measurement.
{"formula": "HfNbCu2Sn4", "space_group": "P4mm", "property": "Mössbauer parameters", "of": {"nucleus": "119Sn"}, "method": {"name": "r²SCAN", "program": "dft", "known_error": "In our tests its isomer shifts missed 27 measured ones by 0.12 mm/s on average, and its splittings were typically a quarter off, and too large for tin(II)."}, "notes": ["The parameters are for atoms at rest. Velocities are for the γ ray of 23.87 keV. The splitting has the sign of eQVzz, for the excited level's tabulated quadrupole moment Q of −132 mb (Stone, IAEA, INDC(NDS)-0833, 2021). A site's number counts its element's sites in the structure's order.", "The isomer shift is against CaSnO₃ or SnO₂, from the density at the nucleus by a straight line that is fitted to the measured shifts of 27 sites. How well it ranks similar crystals hasn't been tested.", "Spin–orbit coupling is left out, which can move the gradients at and beside Hf and Sn. In our tests it moved some heavy elements' by next to nothing, and Bi's in Bi₂Se₃ by over half.", "The remaining notes are on the crystal's structure and ground state.", "r²SCAN puts grey tin, the reference for Sn, about 0.1 eV per atom too far below white tin, the metal (against the real difference in Mehl et al., arXiv:2010.07168). So a metal's formation energy can be about 0.1 eV too high for each Sn atom, as our fit to measured intermetallics also finds, with a wide scatter. That changes its energy above the hull only where elemental Sn is a competing phase."], "values": {"sites": {"Sn1": {"isomer_shift_mm_per_s": 1.67, "quadrupole_splitting_mm_per_s": -0.84, "Vzz_1e21_V_per_m2": 10.2, "asymmetry": 0, "Vzz_axis": "along c"}, "Sn2": {"isomer_shift_mm_per_s": 1.75, "quadrupole_splitting_mm_per_s": -1.39, "Vzz_1e21_V_per_m2": 16.7, "asymmetry": 0, "Vzz_axis": "along c"}, "Sn3": {"isomer_shift_mm_per_s": 1.83, "quadrupole_splitting_mm_per_s": 1.1, "Vzz_1e21_V_per_m2": -13.2, "asymmetry": 0.05, "Vzz_axis": "along c"}}, "mean_isomer_shift_mm_per_s": 1.77}, "structure": {"cell": {"a": 4.086, "c": 9.198}, "sites": [["Hf", "1a", 0, 0, 0], ["Nb", "1b", 0.5, 0.5, 0.4878], ["Cu", "2c", 0.5, 0, 0.745], ["Sn", "1a", 0, 0, 0.5689], ["Sn", "1b", 0.5, 0.5, 0.9211], ["Sn", "2c", 0.5, 0, 0.2502]], "relaxed_in": "r²SCAN", "starting_structure": "a calculated one from the Open Quantum Materials Database"}, "ground_state": {"method": "r²SCAN", "program": "dft", "energy_above_hull_meV_per_atom": 56, "magnetic_order": "none"}, "notes_on_the_results": {"notes": ["By Löwdin's projections, Sn1's valence shell holds 1.38 s and 3.06 p electrons, of which the p orbital along the axis of Vzz holds 0.97 electrons, and the two across it 1.05 each on average; Sn2's valence shell holds 1.39 s and 3.16 p electrons, of which the p orbital along the axis of Vzz holds 0.95 electrons, and the two across it 1.11 each on average; Sn3's valence shell holds 1.30 s and 2.71 p electrons, of which the p orbital along the axis of Vzz holds 1.04 electrons, and the two across it 0.83 each on average. These counts move charge from anions to cations, so they compare only between sites with like neighbours, and to about 0.03 electron. In our tests such counts followed large changes of a gradient, but not always those of about 10%. In a few test crystals an s electron was worth about +3.6 mm/s of shift, and a p electron −0.4."]}, "run_times": {"this_property": ["r²SCAN single point with electric field gradients (8 atoms, 2,700 k-points): 27 s on 16 vCPUs (AMD EPYC).", "r²SCAN single point with electric field gradients (8 atoms, 1,210 k-points): 58 s on 4 vCPUs (AMD EPYC).", "r²SCAN single point (8 atoms, 576 k-points): 41 s on 4 vCPUs (AMD EPYC).", "Together these used 14 vCPU-minutes."]}}